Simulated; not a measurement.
{"reaction": "[In(NEt2)]2 → 2 In(NEt2)", "what": "Splitting the dimer of (diethylamido)indium, in the gas", "ligands": {"NEt2": "diethylamido"}, "about": "Each species is calculated as one uncharged molecule in vacuum, in its lowest form found, whatever its form in a real solid, liquid or vapour. Molecules are chosen to fill series, and some have never been made.", "series": ["Splitting the dimer of M(NEt2), in the gas", "Splitting the dimer of InZ, in the gas"], "method": {"program": "The DFT code, in Gaussian basis sets, with all electrons and scalar relativity (X2C).", "structures": "Shapes, conformers and spins were searched with the learned potential OrbMol-v2. The lowest few of each spin were then relaxed in PBE0-D3(BJ), which also gave the harmonic vibrations. That used x2c-TZVPPall on C and H, and the energies' basis on other atoms.", "energies": "Single points on those structures, each with a search for lower electronic states, in x2c-TZVPPall (quadruple zeta from K on) with added diffuse functions, and with no counterpoise correction. Open shells are unrestricted, and so is a singlet where that lowers it. Each species has the spin that is lowest in ωB97M-V, which is the main method. ωB97M(2) is a double hybrid.", "CCSD(T)": "On restricted Hartree–Fock orbitals, in x2c-TZVPPall, plus MP2's change on going to x2c-QZVPPall with added diffuse functions. Hf to Hg instead have cc-pwCVTZ-PP and cc-pwCVQZ-PP, with core potentials. The valence is correlated, with any shells just under it, and the rest is frozen. It isn't extrapolated to a complete basis.", "thermal_terms": "An ideal gas at 1 bar, of rigid rotors with PBE0-D3(BJ)'s unscaled harmonic vibrations. The entropy of modes under about 100 cm⁻¹ is damped by Grimme's formula. Only one conformer counts, so entropies and free energies of floppy molecules are rough. All the methods share these terms, and the spin–orbit shift.", "charges_and_bond_orders": "Intrinsic charges and spin populations come from the DFT code's own form of intrinsic atomic orbitals, and bond orders are Wiberg–Mayer indices in similar orbitals.", "spin_orbit_coupling": "Its shift is that of self-consistent two-component PBE0, in a triple-zeta basis with spin–orbit core potentials on heavy atoms. A light degenerate radical has its first-order lowering instead, and a free F, Cl or Br atom has its hydride's shift plus that lowering (an atom's from the DFT code's built-in PBE atom)."}, "check_against_measurements": "This reaction counts as unchecked, as the check had too few cases like it. On 20 measured enthalpies of splitting dimers (halides of Li, Na, K, Al, Ga, In, Sn and Fe, and Al2Me6), ωB97M-V is off by a mean of 5 kJ/mol (3.1%), and passes the marks that were set beforehand.", "check_of_the_search": "Of 139 random reactions that were searched again, with 2.5 times the effort and other random starts, 0 of 263 species and 2 of 32 saddles came out over 4 kJ/mol lower. The largest fall in a barrier was 41 kJ/mol (13%). The reaction enthalpies moved by a mean of 0.1 kJ/mol (0.04%). That leaves out 1 whose repeat hadn't ended.", "products_less_reactants": {"enthalpy_at_298_K_kJ_per_mol": {"ωB97M-V": 107.8, "PBE0-D3(BJ)": 99.8, "r²SCAN-D4": 102.6, "ωB97M(2)": 107.7, "CCSD(T)": 111.3}, "agreement": "The 5 values agree on its sign. They span 12 kJ/mol, or 11% of ωB97M-V's.", "its_parts_kJ_per_mol": {"ωB97M-V electronic energy": 114.1, "spin–orbit shift": -0.1, "PBE0-D3(BJ) zero-point energy": -4.5, "heating to 298 K": -1.7}, "PBE0-D3(BJ)_entropy_at_298_K_J_per_mol_K": 174, "ωB97M-V_Gibbs_energy_at_1_bar_kJ_per_mol": {"298 K": 56, "500 K": 18, "700 K": -19}, "D3(BJ)_dispersion's_part_of_PBE0's_value_kJ_per_mol": 28.3}, "ceilings_on_the_rate": {"method": "A rough ceiling, as no path was searched: the equilibrium constant, times the rate at which the two products would rejoin if every collision of hard spheres 5 Å across did so, and at most kT/h. A barrier to rejoining, a change of spin or the need to line up makes the real rate lower, perhaps by powers of ten. It's the forward rate alone, in the high-pressure limit, so a small molecule at a reactor's pressure can be far slower, and a surface far faster. The rates aren't checked against measurements, and an error of 10 kJ/mol changes one 8-fold at 300 °C. The methods share their entropies, whose error can be tenfold too, and isn't in the spread.", "200 °C": {"log10_of_the_rate_per_s": {"ωB97M-V": 6.7, "PBE0-D3(BJ)": 7.6, "r²SCAN-D4": 7.3, "ωB97M(2)": 6.8, "CCSD(T)": 6.4}, "spread_across_methods_in_powers_of_ten": 1.3, "in_ωB97M-V": {"set_by": "the products' parting", "ΔH_kJ_per_mol": 105, "log10_of_the_prefactor_of_exp(−ΔH/RT)_per_s": 18.3}}, "300 °C": {"log10_of_the_rate_per_s": {"ωB97M-V": 8.8, "PBE0-D3(BJ)": 9.6, "r²SCAN-D4": 9.3, "ωB97M(2)": 8.9, "CCSD(T)": 8.5}, "spread_across_methods_in_powers_of_ten": 1.0, "in_ωB97M-V": {"set_by": "the products' parting", "ΔH_kJ_per_mol": 103, "log10_of_the_prefactor_of_exp(−ΔH/RT)_per_s": 18.3}}, "400 °C": {"log10_of_the_rate_per_s": {"ωB97M-V": 10.3, "PBE0-D3(BJ)": 10.9, "r²SCAN-D4": 10.7, "ωB97M(2)": 10.3, "CCSD(T)": 10.1}, "spread_across_methods_in_powers_of_ten": 0.9, "in_ωB97M-V": {"set_by": "the products' parting", "ΔH_kJ_per_mol": 102, "log10_of_the_prefactor_of_exp(−ΔH/RT)_per_s": 18.2}}}, "species": [{"species": "[In(NEt2)]2", "name": "(diethylamido)indium dimer", "formula": "C8H20In2N2", "spin": "singlet", "starts_relaxed": {"by the learned potential": 64, "by DFT, until clearly higher": 2}, "in_PBE0-D3(BJ)": {"bonds_to_the_centre": [{"ligand": "NEt2", "count": 2, "binds": "bridging", "distances_Å": {"In–N": [2.375, 2.375]}, "sum_of_those_bonds'_orders": 0.99, "ligand's_intrinsic_charge_e": -0.33}], "angles_degrees": {"N–In–N": [80]}, "distance_between_the_centres_Å": 3.623, "bond_order_between_the_centres": 0.05, "centre's_charge_e": {"intrinsic": 0.33, "Bader": 0.62}, "dipole_moment_D": 0.07, "highest_filled_level_eV": -4.82, "orbital_gap_eV": 3.45, "zero_point_energy_kJ_per_mol": 723.5, "entropy_at_298_K_J_per_mol_K": 579, "strongest_harmonic_infrared_bands_[cm⁻¹,km/mol]": [[430, 75], [2940, 441], [2948, 84], [3095, 63], [3123, 140]], "atoms_Å": "In 0.000 0.000 0.000; C 4.140 1.387 1.293; C 2.889 0.916 0.562; N 1.948 0.129 1.351; C 2.532 -1.154 1.703; C 1.540 -2.070 2.390; H 3.883 1.984 2.172; H 4.755 2.005 0.635; H 4.754 0.550 1.628; H 2.369 1.802 0.177; H 3.203 0.345 -0.328; H 3.404 -1.035 2.363; H 2.914 -1.655 0.797; H 1.169 -1.632 3.322; H 0.678 -2.281 1.752; H 2.003 -3.025 2.642; In 1.065 1.344 3.191; C 0.086 3.434 0.583; C -1.089 2.770 1.269; N -0.804 1.418 1.722; C -2.008 0.892 2.346; C -1.841 -0.518 2.871; H 0.959 3.499 1.240; H -0.167 4.452 0.282; H 0.386 2.894 -0.321; H -1.406 3.397 2.119; H -1.948 2.768 0.577; H -2.847 0.909 1.630; H -2.324 1.546 3.177; H -1.582 -1.222 2.074; H -1.060 -0.577 3.635; H -2.766 -0.874 3.328"}}, {"species": "In(NEt2)", "name": "(diethylamido)indium", "formula": "C4H10InN", "spin": "singlet", "spins_tried": ["singlet", "triplet"], "starts_relaxed": {"by the learned potential": 38, "by DFT, until clearly higher": 3}, "in_PBE0-D3(BJ)": {"bonds_to_the_centre": [{"ligand": "NEt2", "count": 1, "distances_Å": {"In–N": 2.115}, "bond_order": 0.95, "relaxed_force_constant_N_per_m": 201, "ligand's_intrinsic_charge_e": -0.34}], "centre's_charge_e": {"intrinsic": 0.34, "Bader": 0.58}, "dipole_moment_D": 0.19, "highest_filled_level_eV": -5.52, "orbital_gap_eV": 4.35, "zero_point_energy_kJ_per_mol": 359.5, "entropy_at_298_K_J_per_mol_K": 377, "strongest_harmonic_infrared_bands_[cm⁻¹,km/mol]": [[1210, 137], [2934, 379], [3023, 44], [3084, 49], [3122, 71]], "atoms_Å": "In 0.000 0.000 0.000; C -2.850 0.328 1.472; C -3.096 -0.536 0.252; N -1.902 -0.770 -0.511; C -2.154 -1.590 -1.664; C -0.906 -1.848 -2.482; H -3.771 0.490 2.033; H -2.463 1.312 1.189; H -2.133 -0.144 2.153; H -3.868 -0.054 -0.373; H -3.543 -1.491 0.579; H -2.588 -2.560 -1.363; H -2.914 -1.122 -2.314; H -1.125 -2.472 -3.350; H -0.475 -0.913 -2.853; H -0.145 -2.368 -1.890"}}], "notes_on_the_results": {"remarks": ["The dimer is bridged by 2 NEt2."]}, "run_times": ["search over shapes, conformers and spins, with the learned potential OrbMol-v2, 2 runs (16 to 32 atoms): 69 to 451 s each on 4 vCPUs (AMD EPYC).", "PBE0-D3(BJ) relaxations and vibrations, in the DFT code (32 atoms): 625 s on 16 vCPUs (AMD EPYC).", "single points in four functionals, with PBE0's charges and bond orders, in the DFT code (32 atoms): 298 s on 16 vCPUs (AMD EPYC).", "PBE0-D3(BJ) relaxations and vibrations, in the DFT code (16 atoms): 255 s on 8 vCPUs (AMD EPYC).", "single points in four functionals, with PBE0's charges and bond orders, in the DFT code (16 atoms): 117 s on 8 vCPUs (AMD EPYC).", "PBE0 single points without and with spin–orbit coupling, in the DFT code (32 atoms): 34 s on 16 vCPUs (AMD EPYC).", "CCSD(T) in a triple-zeta basis, and MP2 in a quadruple-zeta one, in the DFT code (32 atoms): 95 s on one H200.", "PBE0 single points without and with spin–orbit coupling, in the DFT code (16 atoms): 12 s on 4 vCPUs (AMD EPYC).", "CCSD(T) in a triple-zeta basis, and MP2 in a quadruple-zeta one, in the DFT code (16 atoms): 145 s on 16 vCPUs (AMD EPYC)."]}